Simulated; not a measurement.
{"formula": "Y2MgZn16", "space_group": "R3m", "property": "optical response and colour of a metal", "method": {"name": "r²SCAN", "program": "dft", "known_error": "In our tests on 21 metals, its reflectance near 633 nm missed the measured one by 4 percentage points in the median, but by 19 to 28 in copper, TiN and AuAl₂, and in an earlier test by 38 in VN."}, "notes": ["The spectrum is that of independent particles, without local fields or spin–orbit coupling. The free electrons' damping isn't calculated, but taken as 0.1 eV. The transitions between bands are smeared by 0.1 eV, and their lifetimes, which would smooth peaks and dips, are left out.", "A reflectance is a flat surface's at normal incidence, and the colour is that of its mirror reflection in daylight. They and ε are means over polarisations. The film is free-standing and has that mean ε, and the sunlight is AM1.5G. The sphere is far smaller than the wavelength, and a value for a range is a mean over photon energy. The dip is the lowest clear local minimum from 390 to 750 nm, and its place is only rough.", "The lowest plasmon is taken as the first energy at which ε₁ rises through zero with an ε₂ under 2, or under 5 if that zero is sharp. The strongest peak of energy loss can lie far higher. Over 8 eV ε₁ often grazes zero, so the plasmon can be many eV wide, and another zero could have counted. Its energy hasn't been tested against measurement."], "values": {"unscreened_plasma_energy_of_free_electrons_eV": 4.26, "least_unscreened_plasma_energy_over_polarisations_eV": 4.16, "polarisation_of_plasmon_and_onset": "none, as they are those of the mean ε", "lowest_plasmon_eV": 12.59, "interband_onset_eV": null, "reflectance_percent": {"450 nm": 68, "550 nm": 62, "633 nm": 60, "650 nm": 59}, "permittivity_at_633_nm": {"ε1": 1.6, "ε2": 30}, "dip_in_reflectance": {"wavelength_nm": 660, "reflectance_percent": 59}, "interband_ε2": {"0.5 eV": 101, "0.75 eV": 64, "1 eV": 40, "1.25 eV": 32, "1.5 eV": 33, "2 eV": 31, "3 eV": 20, "5 eV": 5.1}, "colour_CIELAB": {"L*": 83, "a*": -1, "b*": -4, "C*": 4}, "sunlight_absorbed_by_an_opaque_piece_percent": 34, "daylight_through_a_10_nm_film_percent": 12, "width_of_hyperbolic_range_eV": 0.0, "absorption_of_a_small_sphere_in_water_um2_per_um3": {"400 to 700 nm": 8.8, "700 to 1350 nm": 4.1}, "mean_interband_ε2_from_800_to_2500_nm": 49}, "structure": {"cell": {"a": 8.909, "c": 13.048}, "sites": [["Y", "3a", 0, 0, 0], ["Y", "3a", 0, 0, 0.3218], ["Mg", "3a", 0, 0, 0.5677], ["Zn", "3a", 0, 0, 0.7717], ["Zn", "9b", 0.1625, 0.8375, 0.1468], ["Zn", "9b", 0.1684, 0.8316, 0.4945], ["Zn", "9b", 0.1716, 0.8284, 0.8412], ["Zn", "18c", 0.0001, 0.2972, 0.6614]], "relaxed_in": "r²SCAN", "starting_structure": "a calculated one from the Alexandria database"}, "ground_state": {"method": "r²SCAN", "program": "dft", "energy_above_hull_meV_per_atom": 3, "magnetic_order": "none"}, "notes_on_the_results": {"notes": ["The free electrons' plasma energy is 4.26 eV (4.2 across c and 4.5 along c). The mean ε₁ first rises through zero at 1.45 eV, but with an ε₂ of 34 that is too damped to count as a plasmon. The lowest zero that is sharp, or has little loss, is the plasmon at 12.59 eV.", "The mean ε₂ of the transitions between bands is already over 1 at 0.3 eV, the lowest energy that is looked at, so no onset is given. A clear window, in which it stays under 1 just above the plasmon, is looked for only where the plasmon lies under 5 eV.", "At 633 nm, depending on the polarisation, it reflects 60% across c and 58% along c, a contrast of 3 points by the unrounded values.", "The absorption of a small sphere of it in water has no strong, clear peak between 0.5 and 5 eV, but rises to 70 μm² per μm³ by 5 eV. The sphere's plasmon needs ε₁ near −3.5 and a small ε₂.", "From 1.31 eV to 1.71 eV, ε₁ is negative for one polarisation and positive for another, and that is the widest of several such stretches. But to count as hyperbolic it has to be larger in size than ε₂ in both, and no such range is 0.05 eV wide. Within that stretch it comes nearest at 1.52 eV, where ε is 3.6 + 33i across c and −6.6 + 36i along c."]}, "run_times": {"this_property": ["r²SCAN single point with independent-particle optics (19 atoms, 200 k-points, 213 bands, k·p interpolation between the k-points): 4.2 min on 4 vCPUs (AMD EPYC)."]}}